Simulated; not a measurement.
{"formula": "NiAuGa", "space_group": "Cmcm", "property": "plasma frequency and Fermi velocity", "method": {"name": "r²SCAN", "program": "The DFT code and BoltzTraP2 26.3.1", "known_error": "In our tests on 28 metals, its plasma frequencies missed the measured ones by 13% in the median and were mostly too high, most of all in the magnets Fe and FeSn, at 1.7 and 2.6 times the measured."}, "notes": ["BoltzTraP2 interpolated the bands from 1080 irreducible k-points. The sums over the Fermi surface are at 300 K, without spin–orbit coupling. The plasma frequency is Drude's, unscreened. All electrons are taken to have one mean free path λ, which isn't calculated. Correlations that make electrons heavier are left out."], "structure": {"cell": {"a": 2.817, "b": 15.839, "c": 3.913}, "sites": [["Ni", "4c", 0, 0.0526, 0.25], ["Au", "4c", 0, 0.6976, 0.25], ["Ga", "4c", 0, 0.421, 0.25]], "relaxed_in": "r²SCAN", "starting_structure": "a calculated one from the Alexandria database"}, "values": {"plasma_frequency_eV": 5.4, "rms_fermi_velocity_1e5_m_per_s": 6.3, "resistivity_times_mean_free_path_1e-16_ohm_m2": 11.5, "lowest_plasma_frequency_eV": 4.68, "highest_plasma_frequency_eV": 5.74, "resistivity_times_mean_free_path_along_best_axis_1e-16_ohm_m2": 9.01, "resistivity_times_mean_free_path_along_worst_axis_1e-16_ohm_m2": 15.4}, "ground_state": {"method": "r²SCAN", "program": "dft", "energy_above_hull_meV_per_atom": 46, "magnetic_order": "none"}, "notes_on_the_results": {"notes": ["The plasma frequency is 5.74 eV along a, 5.72 along c and 4.68 along b, with a root mean square of 5.40. On their own k-mesh, these sums have 0.41 states per eV and atom at the Fermi level.", "The resistivity times λ is 9.01 × 10⁻¹⁶ Ω m² along a, 11.6 along c and 15.4 along b, with a harmonic mean of 11.5."]}, "run_times": {"this_property": ["r²SCAN single point with band energies, 3 runs (6 atoms, 560 k-points): from 17 s (bands at 186 k-points) to 27 s (bands at 320 k-points) on 4 vCPUs (Intel Xeon), summing to 66 s.", "r²SCAN single point with band energies, 2 runs (6 atoms, 560 k-points): 9 s (bands at 1,080 k-points) and 11 s (bands at 432 k-points) on 16 vCPUs (AMD EPYC).", "BoltzTraP2, band interpolation and Boltzmann transport, 3 runs (6 atoms, 5 bands): from 9 s (186 irreducible k-points) to 17 s (1,080 irreducible k-points) on 4 vCPUs (Intel Xeon), summing to 36 s.", "Together these used 12 vCPU-minutes."]}}